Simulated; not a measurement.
{"material": "amorphous Zr₀.₈Ta₀.₂O₂.₁ on GaN", "family": "amorphous insulators on GaN and silicon carbide", "design": {"channel": "GaN", "host": "Zr", "guest": "Ta", "share": 0.2, "nitrogen": 0}, "what": "one cell of amorphous Zr₀.₈Ta₀.₂O₂.₁", "formula": "Ta6Zr24O63", "method": "Quenched from the melt with the learned potential PET-MAD, which also gave the vibrations, and relaxed with its cell in r²SCAN (our DFT code). The gap with vibrations is from one snapshot, so its difference from the gap at rest is noisy. A gap is at Γ. It passes over one filled level for every 20 anions, and up to as many empty ones that are spread over fewer than ten atoms. The optical permittivity is from r²SCAN in VASP.", "check_against_measurements": {"summary": "Barriers for holes were compared with 18 photoemission values from three groups, mostly of simple oxides on GaN. A change of insulator within one group's values was 0.63 eV off, against 1.03 eV for predicting no change, but among the metal oxides alone it was hardly better than predicting no change. Barriers for electrons failed the same check (1.6 eV off, no better than no change), and oxynitrides, the interface's own dipole and the other properties are unchecked.", "properties": {"barrier for holes": {"bar": "missed, with an error in a change of 0.63 eV, where 0.5 was allowed and predicting no change gives 1.03", "least_change_taken_as_resolved": "0.65 eV"}}, "failed": {"barrier for electrons": "an error in a change of 1.63 eV, against a bar of 0.50 and 1.60 for predicting no change"}}, "known_limit": "Against 12 measured cases on GaN and SiC, ten of this method's conduction edges were within about 0.8 eV, as often high as low. MgO's was about 3 eV too low, and that of an oxide of Al and Ti 1.5 eV too high. So a change in the barrier for electrons between insulators was no better than predicting none.", "caveats": ["By our own rule, a cell is partly crystallised if its cations' strongest Bragg peak is over half a perfect crystal's. Glassy ones have 0.15 to 0.4 of it, and some lie between.", "The hybrid's gaps of these glasses can miss those of real films by about 2 eV either way. Silica's is 9.9 eV against a measured 8.9 (Afanas'ev and Stesmans, 2000), and MgO's barriers on GaN are 2.3 eV for holes and 0.1 for electrons, against a measured 1.2 and 2.8 (Supardan and colleagues, 2019)."], "quench_ps": 13.8, "partly_crystallised": false, "density_g_cm3": 5.498, "optical_permittivity_zz": 4.2, "gap_ev": {"r2scan": 4.154, "hse06": 5.221, "dielectric_dependent_pbe0": 5.88, "dielectric_dependent_pbe0_with_vibrations": 5.813}, "cations": {"Ta": {"anions_around": 5.5, "median_bond_angstrom": 1.96}, "Zr": {"anions_around": 6.375, "median_bond_angstrom": 2.126}}, "largest_force_left_ev_angstrom": 0.045, "structure_from_learned_potential": {"lattice_angstrom": [[10.923, 0.0, 0.0], [0.0, 10.923, 0.0], [0.0, 0.0, 10.923]], "sites_fractional": [["O", 0.6745, 0.3162, 0.9448], ["Ta", 0.6012, 0.764, 0.9388], ["O", 0.3135, 0.2656, 0.6041], ["O", 0.9334, 0.1386, 0.5517], ["O", 0.8424, 0.5941, 0.7914], ["O", 0.0681, 0.4991, 0.7839], ["O", 0.536, 0.4511, 0.491], ["O", 0.8954, 0.3759, 0.9791], ["Zr", 0.6056, 0.5455, 0.1388], ["Zr", 0.3608, 0.7294, 0.7844], ["Zr", 0.4479, 0.4376, 0.906], ["Zr", 0.2907, 0.9252, 0.2015], ["O", 0.7125, 0.8807, 0.271], ["O", 0.4757, 0.4367, 0.0834], ["O", 0.1428, 0.2748, 0.8539], ["Zr", 0.957, 0.4604, 0.6291], ["Zr", 0.0803, 0.731, 0.4852], ["Ta", 0.3361, 0.876, 0.5184], ["O", 0.2047, 0.7338, 0.8592], ["O", 0.7224, 0.4154, 0.211], ["O", 0.6882, 0.2659, 0.414], ["O", 0.1249, 0.264, 0.3421], ["O", 0.2941, 0.0417, 0.5577], ["Ta", 0.0609, 0.6866, 0.1502], ["O", 0.993, 0.8736, 0.8063], ["Zr", 0.2135, 0.3873, 0.7294], ["Zr", 0.7834, 0.2741, 0.106], ["Zr", 0.1204, 0.1077, 0.9327], ["O", 0.2659, 0.4647, 0.9117], ["O", 0.6949, 0.5893, 0.9826], ["O", 0.9346, 0.7971, 0.1667], ["O", 0.0188, 0.6155, 0.9929], ["Zr", 0.0316, 0.6989, 0.8241], ["Zr", 0.7982, 0.1823, 0.8304], ["O", 0.6616, 0.7745, 0.4953], ["Zr", 0.9459, 0.9934, 0.6708], ["O", 0.111, 0.2484, 0.0703], ["O", 0.0957, 0.541, 0.5148], ["Zr", 0.5786, 0.0748, 0.3327], ["O", 0.969, 0.1186, 0.816], ["O", 0.5487, 0.7226, 0.1274], ["O", 0.9198, 0.2432, 0.2244], ["O", 0.7114, 0.0337, 0.4639], ["O", 0.2843, 0.4251, 0.4075], ["Zr", 0.625, 0.9307, 0.6218], ["O", 0.8931, 0.7137, 0.4332], ["O", 0.4992, 0.9313, 0.4522], ["O", 0.921, 0.0239, 0.3041], ["O", 0.7191, 0.869, 0.0049], ["O", 0.5174, 0.0738, 0.6868], ["Zr", 0.0835, 0.418, 0.9857], ["O", 0.4505, 0.8358, 0.6542], ["Zr", 0.8541, 0.1863, 0.4028], ["Zr", 0.8421, 0.8836, 0.4146], ["O", 0.0847, 0.4853, 0.1663], ["O", 0.02, 0.9064, 0.5135], ["O", 0.9098, 0.3906, 0.4229], ["O", 0.4174, 0.6847, 0.4343], ["O", 0.8151, 0.8775, 0.6078], ["O", 0.7517, 0.0489, 0.7249], ["O", 0.6626, 0.7739, 0.765], ["Ta", 0.3662, 0.1373, 0.7174], ["Zr", 0.0848, 0.4458, 0.3547], ["O", 0.4632, 0.8524, 0.9006], ["O", 0.2172, 0.0587, 0.3138], ["Zr", 0.0759, 0.128, 0.2072], ["Ta", 0.3904, 0.5274, 0.499], ["Zr", 0.7106, 0.446, 0.4078], ["O", 0.7046, 0.1204, 0.2075], ["Zr", 0.2788, 0.2026, 0.4275], ["O", 0.2265, 0.041, 0.0797], ["O", 0.2444, 0.8377, 0.3768], ["O", 0.5998, 0.4673, 0.7791], ["Zr", 0.5659, 0.7776, 0.3227], ["O", 0.4396, 0.1891, 0.3545], ["O", 0.7767, 0.5231, 0.5624], ["Zr", 0.7833, 0.6924, 0.6309], ["O", 0.0818, 0.3332, 0.6143], ["O", 0.995, 0.0264, 0.0678], ["O", 0.2315, 0.7693, 0.6109], ["O", 0.3967, 0.2755, 0.8172], ["O", 0.6298, 0.5997, 0.3179], ["Ta", 0.7469, 0.4607, 0.8569], ["O", 0.3436, 0.538, 0.6678], ["O", 0.2007, 0.7778, 0.126], ["Zr", 0.8236, 0.9679, 0.1214], ["O", 0.0949, 0.6454, 0.3173], ["O", 0.83, 0.3486, 0.74], ["O", 0.256, 0.0485, 0.813], ["O", 0.976, 0.6783, 0.6428], ["O", 0.4704, 0.9389, 0.23], ["O", 0.4696, 0.6252, 0.891], ["O", 0.7908, 0.1143, 0.9987]]}, "structure_after_r2scan": {"lattice_angstrom": [[10.978, -0.473, 0.005], [-0.473, 10.833, 0.126], [0.005, 0.126, 10.898]], "sites_fractional": [["O", 0.687, 0.2796, 0.9559], ["Ta", 0.6081, 0.7576, 0.9312], ["O", 0.2845, 0.2604, 0.5991], ["O", 0.9497, 0.1479, 0.584], ["O", 0.8526, 0.573, 0.7866], ["O", 0.0623, 0.4804, 0.7937], ["O", 0.5141, 0.4696, 0.4828], ["O", 0.8932, 0.3809, 0.9922], ["Zr", 0.6095, 0.5442, 0.1428], ["Zr", 0.3708, 0.723, 0.7723], ["Zr", 0.442, 0.4257, 0.9056], ["Zr", 0.2779, 0.9339, 0.1755], ["O", 0.7316, 0.8824, 0.2641], ["O", 0.48, 0.425, 0.0794], ["O", 0.1083, 0.2645, 0.8438], ["Zr", 0.9324, 0.4517, 0.6396], ["Zr", 0.0793, 0.7415, 0.4737], ["Ta", 0.3428, 0.876, 0.4963], ["O", 0.218, 0.7395, 0.8527], ["O", 0.7166, 0.4239, 0.2273], ["O", 0.6946, 0.2817, 0.4425], ["O", 0.0939, 0.2508, 0.3759], ["O", 0.2966, 0.0428, 0.5287], ["Ta", 0.0509, 0.6607, 0.1539], ["O", 0.964, 0.8136, 0.7602], ["Zr", 0.2054, 0.3804, 0.7299], ["Zr", 0.7672, 0.2693, 0.1299], ["Zr", 0.128, 0.0979, 0.9412], ["O", 0.2627, 0.4575, 0.904], ["O", 0.7043, 0.5745, 0.9831], ["O", 0.926, 0.7678, 0.1455], ["O", 0.0279, 0.6025, 0.9893], ["Zr", 0.0525, 0.6713, 0.8144], ["Zr", 0.8059, 0.1548, 0.8592], ["O", 0.6686, 0.806, 0.4953], ["Zr", 0.0014, 0.9935, 0.6717], ["O", 0.119, 0.2419, 0.0698], ["O", 0.1977, 0.5952, 0.452], ["Zr", 0.5819, 0.1316, 0.3778], ["O", 0.9602, 0.0596, 0.8444], ["O", 0.5649, 0.7207, 0.1092], ["O", 0.9113, 0.2662, 0.2434], ["O", 0.7289, 0.0601, 0.4786], ["O", 0.285, 0.4075, 0.3903], ["Zr", 0.6268, 0.942, 0.6298], ["O", 0.8869, 0.738, 0.4635], ["O", 0.5088, 0.954, 0.4403], ["O", 0.9155, 0.0413, 0.312], ["O", 0.7409, 0.8661, 0.9845], ["O", 0.4965, 0.0856, 0.6609], ["Zr", 0.08, 0.4094, 0.9869], ["O", 0.4552, 0.837, 0.6417], ["Zr", 0.8707, 0.2085, 0.4328], ["Zr", 0.8352, 0.9062, 0.4313], ["O", 0.1013, 0.4793, 0.173], ["O", 0.0349, 0.9212, 0.5069], ["O", 0.9114, 0.4011, 0.4518], ["O", 0.42, 0.7065, 0.428], ["O", 0.8242, 0.9146, 0.6244], ["O", 0.6985, 0.0444, 0.7726], ["O", 0.6712, 0.7598, 0.7589], ["Ta", 0.344, 0.1303, 0.6977], ["Zr", 0.095, 0.4495, 0.3738], ["O", 0.482, 0.8475, 0.8839], ["O", 0.219, 0.0848, 0.2732], ["Zr", 0.0522, 0.146, 0.2189], ["Ta", 0.3641, 0.5425, 0.4869], ["Zr", 0.6887, 0.4694, 0.4238], ["O", 0.6536, 0.145, 0.2182], ["Zr", 0.2728, 0.2067, 0.414], ["O", 0.2724, 0.0263, 0.017], ["O", 0.227, 0.8473, 0.3703], ["O", 0.6001, 0.4333, 0.7986], ["Zr", 0.5669, 0.7954, 0.3131], ["O", 0.4392, 0.2242, 0.358], ["O", 0.7695, 0.5385, 0.5727], ["Zr", 0.8138, 0.7158, 0.6489], ["O", 0.0996, 0.4041, 0.5799], ["O", 0.035, 0.0027, 0.0924], ["O", 0.2325, 0.7849, 0.6054], ["O", 0.3658, 0.2618, 0.8134], ["O", 0.6252, 0.6162, 0.316], ["Ta", 0.7505, 0.4411, 0.8735], ["O", 0.339, 0.5424, 0.6613], ["O", 0.1891, 0.7649, 0.1387], ["Zr", 0.847, 0.9314, 0.1179], ["O", 0.0212, 0.623, 0.3259], ["O", 0.8295, 0.3265, 0.7549], ["O", 0.1949, 0.0403, 0.7604], ["O", 0.0086, 0.6348, 0.6226], ["O", 0.4409, 0.8971, 0.2223], ["O", 0.4762, 0.615, 0.8793], ["O", 0.8282, 0.111, 0.0451]]}, "run_times": ["r²SCAN and HSE06 on the channel's crystal in our DFT code (4 atoms): 11 s on 16 vCPUs (Intel Xeon).", "melt, quench and vibrations of the glass with PET-MAD, 6 runs (93 atoms): 1,764 to 1,951 s each on 4 vCPUs (AMD EPYC).", "r²SCAN relaxation of the glass in our DFT code, 6 runs (93 atoms): 109 to 373 s each on 16 vCPUs (AMD EPYC, Intel Xeon).", "levels of the glass in our DFT code, once with HSE06 and twice with dielectric-dependent PBE0, 6 runs (93 atoms): 173 to 375 s each on 16 vCPUs (AMD EPYC).", "melt and quench of the insulator on the channel with PET-MAD, 10 runs (270 atoms): 795 to 1,571 s each on 16 vCPUs (AMD EPYC, Intel Xeon).", "r²SCAN relaxation of the stack in our DFT code, 10 runs (360 atoms): 371 to 1,158 s each on 16 vCPUs (AMD EPYC, Intel Xeon)."]}